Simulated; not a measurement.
{"formula": "Eu2VMoO6", "space_group": "P-1", "property": "plasma frequency and Fermi velocity", "method": {"name": "r²SCAN+U (U = 1 eV on V and 2.7 eV on Mo)", "program": "The DFT code and BoltzTraP2 26.3.1", "known_error": "In our tests on 28 metals, its plasma frequencies missed the measured ones by 13% in the median and were mostly too high, most of all in the magnets Fe and FeSn, at 1.7 and 2.6 times the measured."}, "notes": ["BoltzTraP2 interpolated the bands from 1154 irreducible k-points. The sums over the Fermi surface are at 300 K, without spin–orbit coupling. The plasma frequency is Drude's, unscreened. All electrons are taken to have one mean free path λ, which isn't calculated. Correlations that make electrons heavier are left out.", "These figures depend on the U, and this method can leave a real Mott insulator metallic.", "These are the figures of the magnetic order that is given, and can change much with that order.", "The remaining notes are on the crystal's structure and ground state.", "r²SCAN can make the volume of a compound of divalent Eu 5% too small. It also binds trivalent Eu too weakly, by about 0.6 eV for each Eu atom beyond its usual error, in our test against measurement.", "r²SCAN+U can choose the wrong magnetic order, or give one to a crystal that really has none."], "caution": "Some of these results are doubtful; see the notes after them.", "values": {"plasma_frequency_eV": 0.37, "rms_fermi_velocity_1e5_m_per_s": 0.23, "resistivity_times_mean_free_path_1e-16_ohm_m2": 94.5, "lowest_plasma_frequency_eV": 0.15, "highest_plasma_frequency_eV": 0.57, "resistivity_times_mean_free_path_along_best_axis_1e-16_ohm_m2": 44.7, "resistivity_times_mean_free_path_along_worst_axis_1e-16_ohm_m2": 411}, "structure": {"cell": {"a": 5.508, "b": 5.527, "c": 5.541, "alpha": 90.7, "beta": 118.69, "gamma": 119.62}, "sites": [["Eu", "2i", 0.4926, 0.7392, 0.2365], ["V", "1a", 0, 0, 0], ["Mo", "1g", 0, 0.5, 0.5], ["O", "2i", -0.0093, 0.2914, 0.1949], ["O", "2i", 0.08, 0.833, 0.3371], ["O", "2i", 0.5144, 0.7094, 0.8042]], "relaxed_in": "r²SCAN+U (U = 1 eV on V and 2.7 eV on Mo)", "starting_structure": "a calculated one from the Open Quantum Materials Database"}, "ground_state": {"method": "r²SCAN+U", "program": "dft", "energy_above_hull_meV_per_atom": 21, "magnetic_order": "antiferromagnetic"}, "notes_on_the_results": {"notes": ["The plasma frequency is 0.57 eV at 5° from [110], 0.26 at 11° from [101] and 0.15 at 10° from [011], with a root mean square of 0.37. On their own k-mesh, these sums have 1.23 states per eV and atom at the Fermi level.", "The resistivity times λ is 44.7 × 10⁻¹⁶ Ω m² at 4° from [110], 144 at 9° from [101] and 411 at 9° from [011], with a harmonic mean of 94.5.", "A plasma frequency under 0.2 eV may be mostly the k-mesh's noise.", "r²SCAN+U puts europium's filled 4f states too high, so the real crystal may be a semiconductor, with no Fermi surface.", "The remaining notes are on the crystal's structure and ground state.", "One compound that might be among its lowest competing phases, Eu₄Mo₄O₁₁ (from the Materials Project, space group Pbam, with 76 atoms in its primitive cell), went uncalculated, so the energy above the hull may be too low.", "Its Eu has a moment of about 6 μB, which marks it as trivalent, or nearly so. The real trivalent ion has no moment in its ground state, since its orbital moment, which is left out here, cancels its spin. r²SCAN+U also puts its one empty majority-spin 4f level at or just above the Fermi level, which closes any real gap or makes it far too narrow.", "r²SCAN puts europium's filled 4f states too high, which often closes a gap. In that functional the crystal's electrons nearly fill whole bands, so the real one may well be a semiconductor."]}, "run_times": {"this_property": ["r²SCAN+U single point with band energies, 6 runs (20 atoms, 450 k-points, spin-polarised): from 67 s (bands at 422 k-points) to 3.7 min (bands at 577 k-points) on 16 vCPUs, summing to 17 min.", "BoltzTraP2, band interpolation and Boltzmann transport, 3 runs (20 atoms, 16 bands): from 5 s (146 irreducible k-points) to 9 s (1,154 irreducible k-points) on 4 vCPUs (Intel Xeon), summing to 20 s.", "Together these used 4.6 vCPU-hours."]}}